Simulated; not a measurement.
{"formula": "BaSrRhO3", "space_group": "C2/m", "property": "magnetic moments under pressure", "method": {"name": "r²SCAN, from cells of slightly less and more volume with the shape and atoms relaxed, at 0 K", "program": "dft", "known_error": "In our tests of r²SCAN on three strongly magnetic metals, the net moment's fall with pressure was within 12% of the measured one in two of them, but three times too small in YFe₂, and in 29 crystals whose d ln m/d ln V was 1 or more, another meta-GGA found no magnetic order in half, and typically differed by a factor of two in the rest."}, "notes": ["The remaining notes are on the crystal's structure and ground state.", "Without a U, r²SCAN can turn an insulating oxide or halide with moments into a metal.", "r²SCAN can give a metal moments that are too large, or that the real one lacks, and can choose the wrong order."], "caution": "Some of these results are doubtful; see the notes after them.", "values": {"log_moment_slope_with_log_volume": 0.16, "hydrostatic_bulk_modulus_GPa": 104}, "structure": {"cell": {"a": 13.693, "b": 3.893, "c": 7.561, "beta": 105.91}, "sites": [["Ba", "4i", 0.1446, 0, 0.0747], ["Sr", "4i", 0.1501, 0, 0.5723], ["Rh", "4i", 0.5, 0, 0.2687], ["O", "4i", 0.0002, 0, 0.7287], ["O", "4i", 0.3412, 0, 0.6558], ["O", "4i", 0.3423, 0, 0.1876]], "relaxed_in": "r²SCAN", "starting_structure": "a calculated one from the Alexandria database"}, "ground_state": {"method": "r²SCAN", "program": "dft", "energy_above_hull_meV_per_atom": 29, "magnetic_order": "ferromagnetic", "kind_of_order_is_decided_in_this_method": false}, "notes_on_the_results": {"notes": ["With 2% less and more volume (steps of 0.02 in ln V), and the shape and atoms relaxed, in the same magnetic order, the pressure changes by +2.15 and −1.99 GPa, which is a bulk modulus of 104 GPa. Each 1% of volume changes a by 0.31%, b by 0.18% and c by 0.54%, and the angles too.", "The integral of the spin density's size, which is 0.18 μB per atom, changes by −0.36% when squeezed and by +0.27% when stretched, so d ln m/d ln V is 0.16. The net moment changes by −0.001 and 0.000 μB per formula unit.", "Its elastic constants didn't settle whether the structure is mechanically stable, and these results are for it with its symmetry kept.", "The remaining notes are on the crystal's structure and ground state.", "The magnetic order is undecided, since the lowest states are too close to rank with confidence.", "The ground state leaves out spin–orbit coupling, which is strong on Rh, and can change or remove the moments, and with them the order and any gap."]}, "run_times": {"this_property": ["r²SCAN relaxation in a fixed cell, 9 runs (12 atoms, 540 k-points, spin-polarised): from 26 s (1 step) to 65 s (4 steps) on 16 vCPUs (AMD EPYC), summing to 7.1 min."]}}